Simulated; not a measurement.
{"formula": "Sn(AsO4)(OH)", "space_group": "P-1", "property": "Mössbauer parameters", "of": {"nucleus": "119Sn"}, "method": {"name": "r²SCAN", "program": "dft", "known_error": "In our tests its isomer shifts missed 27 measured ones by 0.12 mm/s on average, and its splittings were typically a quarter off, and too large for tin(II)."}, "notes": ["The parameters are for atoms at rest. Velocities are for the γ ray of 23.87 keV. The splitting has the sign of eQVzz, for the excited level's tabulated quadrupole moment Q of −132 mb (Stone, IAEA, INDC(NDS)-0833, 2021). A site's number counts its element's sites in the structure's order.", "The isomer shift is against CaSnO₃ or SnO₂, from the density at the nucleus by a straight line that is fitted to the measured shifts of 27 sites. How well it ranks similar crystals hasn't been tested.", "Spin–orbit coupling is left out, which can move the gradients at and beside Sn. In our tests it moved some heavy elements' by next to nothing, and Bi's in Bi₂Se₃ by over half.", "Where the asymmetry is near 1, the signs and Vzz's axis say little.", "The remaining notes are on the crystal's structure and ground state.", "The gap in r²SCAN is typically 20 to 30% too narrow, by our tests."], "values": {"sites": {"Sn1": {"isomer_shift_mm_per_s": -0.09, "quadrupole_splitting_mm_per_s": -0.45, "Vzz_1e21_V_per_m2": 5.11, "asymmetry": 0.62, "Vzz_axis": "at 66° to its shortest bond (to O)"}, "Sn2": {"isomer_shift_mm_per_s": -0.09, "quadrupole_splitting_mm_per_s": 0.22, "Vzz_1e21_V_per_m2": -2.39, "asymmetry": 0.85, "Vzz_axis": "at 48° to its shortest bond (to O)"}}, "mean_isomer_shift_mm_per_s": -0.09}, "structure": {"cell": {"a": 5.47, "b": 5.487, "c": 7.609, "alpha": 105.29, "beta": 107.97, "gamma": 101.58}, "sites": [["Sn", "1a", 0, 0, 0], ["Sn", "1b", 0, 0, 0.5], ["H", "2i", 0.3116, 0.9364, 0.3057], ["As", "2i", 0.3199, 0.6748, 0.7623], ["O", "2i", 0.0899, 0.6761, 0.866], ["O", "2i", 0.1209, 0.9276, 0.2637], ["O", "2i", 0.2482, 0.3772, 0.5927], ["O", "2i", 0.3276, 0.9044, 0.6481], ["O", "2i", 0.3721, 0.2435, 0.0621]], "relaxed_in": "r²SCAN", "starting_structure": "a guess, made by putting other elements into another crystal's structure, and relaxing or resizing it with learned potentials"}, "ground_state": {"method": "r²SCAN", "program": "dft", "energy_above_hull_meV_per_atom": 0, "magnetic_order": "none"}, "notes_on_the_results": {"notes": ["By Löwdin's projections, Sn1's valence shell holds 0.78 s and 1.38 p electrons, of which the p orbital along the axis of Vzz holds 0.45 electrons, and the two across it 0.47 each on average; Sn2's valence shell holds 0.78 s and 1.38 p electrons, of which the p orbital along the axis of Vzz holds 0.47 electrons, and the two across it 0.46 each on average. These counts move charge from anions to cations, so they compare only between sites with like neighbours, and to about 0.03 electron. In our tests an imbalance of under 0.2 electron followed the gradient poorly. In a few test crystals an s electron was worth about +3.6 mm/s of shift, and a p electron −0.4."]}, "run_times": {"this_property": ["r²SCAN single point with electric field gradients (16 atoms, 245 k-points): 7 s on 16 vCPUs (AMD EPYC).", "r²SCAN single point (16 atoms, 245 k-points): 30 s on 16 vCPUs (Intel Xeon).", "Together these used 9.9 vCPU-minutes."]}}